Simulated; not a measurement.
{"formula": "NpI3", "space_group": "Cmcm", "property": "relaxed structure and formation energy", "method": {"name": "r²SCAN+rVV10", "program": "dft", "known_error": "On compounds of Pa to Cm in our tests, with or without rVV10, it missed over 50 measured formation enthalpies by 0.07 to 0.08 eV per atom and 147 volumes by 2.2% on average."}, "notes": ["The values with spin–orbit coupling rest on a further run, with no atom moved and the spins started along c. All the others leave it out. With Pa to Cm we haven't tested the coupling's effect on the formation energy against measurement, and it can differ much between functionals and between programs.", "The hull is built from a list of measured and predicted phases of these elements, in the same method. Most of those were relaxed by a learned potential and then loosely by DFT, which in a few left the potential's cell as it was.", "In our tests the cohesive energies of Th to Cm missed by up to 1 eV per atom.", "A label such as I1 counts that element's sites, in the structure's order.", "A partly filled 5f shell has several states in r²SCAN, and a calculation can end in one that is up to 0.1 eV per atom above the lowest, with another gap and another ranking of the magnetic orders.", "The moments on neptunium are the spins alone, without the orbital moment, which opposes the spin and is usually as large or larger. The real moments on neptunium, and their order, may be quite different, or they may vanish.", "Neptunium has no stable isotope, so this crystal is radioactive.", "Its gap is called direct or indirect in the zone of the magnetic cell, which is twice as large as the crystal's primitive cell and folds its bands. r²SCAN puts the filled 5f levels of neptunium too high and the empty ones too low, so the real gap may be much wider than r²SCAN's, as it was by 1.5 to 2 eV in our tests of three dioxides.", "With spin–orbit coupling a gap in r²SCAN+rVV10 is usually too narrow, so it needn't be nearer the real one than the gap without.", "r²SCAN+rVV10 can choose the wrong magnetic order, or give one to a crystal that really has none."], "caution": "Some of these results are doubtful; see the notes after them.", "structure": {"cell": {"a": 4.316, "b": 14.059, "c": 9.961}, "sites": [["Np", "4c", 0, 0.2406, 0.25], ["I", "4c", 0, 0.5789, 0.25], ["I", "8f", 0, 0.146, 0.5659]], "relaxed_in": "r²SCAN+rVV10", "before_relaxation": {"source": "a calculated one from the Materials Project", "space_group": "Cmcm", "cell": {"a": 4.332, "b": 14.765, "c": 10.033}, "sites": [["Np", "4c", 0, 0.2372, 0.25], ["I", "4c", 0, 0.5833, 0.25], ["I", "8f", 0, 0.1525, 0.5684]]}}, "values": {"formation_energy_eV_per_atom": -1.425, "energy_above_hull_meV_per_atom": 0, "cohesive_energy_eV_per_atom": 3.74, "band_gap_eV": 1.55, "gap_is_direct": false, "least_direct_gap_eV": 1.62, "density_g_per_cm3": 6.79, "volume_Å3_per_atom": 37.77, "magnetic_order": "antiferromagnetic", "kind_of_order_is_decided_in_this_method": true, "net_moment_μB_per_formula_unit": 0.0, "formation_energy_with_spin_orbit_eV_per_atom": -1.35, "band_gap_with_spin_orbit_eV": 1.35, "dimensions_of_bonding": 2, "is_polar": false, "nearest_neighbours_Å": {"Np–I": 3.13}, "neighbours": {"Np": "8 I (2 at 3.13, 4 at 3.25 and 2 at 3.42 Å)", "I1": "2 Np at 3.13 Å (87° apart)", "I2": "3 Np (2 at 3.25 and 1 at 3.42 Å)"}, "lowest_mixture_of_other_formulas": [{"formula": "NpI4", "space_group": "C2/c", "share_of_atoms": 0.625, "formation_energy_eV_per_atom": -1.089, "structure_is_by_analogy": true}, {"formula": "NpI2", "space_group": "P6_3/mmc", "share_of_atoms": 0.375, "formation_energy_eV_per_atom": -1.227, "structure_is_by_analogy": true}], "energy_above_that_mixture_meV_per_atom": -285}, "measured": ["Measured: density 6.82 g/cm³ (298 K).", "Measured: density 6.82 g/cm³ (orthorhombic).", "Measured: formation enthalpy -512.4 kJ/mol (single crystal, 298 K).", "Measured: formation enthalpy -120 kcal/mol, or -1.3 eV/atom (298 K).", "Measured: formation enthalpy -120 kcal/mol (298 K)."], "notes_on_the_results": {"notes": ["DFT reaches this structure both by itself and after a learned potential has taken the relaxation's first steps. No distortion of lower symmetry was looked for, except any that an order of spins or orbitals brings, so the crystal may be unstable against one.", "Through its 8 I, Np shares faces with 2 Np, and edges with 4 Np.", "The strongest bonds, judged by their lengths, form layers, and the shortest contact between those is I–I at 4.24 Å.", "The formation energy is relative to α-Np and solid I₂.", "Another structure of this formula, one built by analogy in space group P6_3/m, lies 30 meV per atom above the crystal.", "The relaxed crystal is itself among the listed phases, one from the Materials Project, and the Materials Project or the COD lists a sample in its space group.", "In its magnetic order, a distortion strains the crystal by up to 0.2% and shifts atoms by up to 0.01 Å, which is averaged out in the structure that is given. Before that averaging, Np has 8 I at 3.13 to 3.44 Å.", "Its band edges weren't searched for again with spin–orbit coupling, so its gap with that may be too wide."]}, "run_times": {"relaxation_and_ground_state": ["r²SCAN+rVV10 single point, 7 runs (spin-polarised): from 33 s (8 atoms, 48 k-points, light settings) to 80 s (8 atoms, 48 k-points) on 4 vCPUs (AMD EPYC), summing to 6.1 min.", "r²SCAN+rVV10 single point, 3 runs (16 atoms, 24 k-points, spin-polarised, light settings): 18 to 30 s each on 16 vCPUs (AMD EPYC), summing to 74 s.", "r²SCAN+rVV10 relaxation, 5 runs (spin-polarised): from 45 s (8 atoms, 48 k-points, 2 steps) to 4.2 min (16 atoms, 24 k-points, 7 steps) on 16 vCPUs (AMD EPYC), summing to 12 min.", "r²SCAN+rVV10 relaxation (8 atoms, 24 k-points, spin-polarised, 5 steps): 2.4 min on 4 vCPUs (AMD EPYC).", "r²SCAN+rVV10 single point with band energies, 3 runs (16 atoms, spin-polarised): from 59 s (12 k-points, bands at 13 k-points) to 2.0 min (80 k-points, bands at 60 k-points) on 16 vCPUs (AMD EPYC), summing to 4.8 min.", "r²SCAN+rVV10+SOC single point with band energies (16 atoms, 12 k-points, bands at 13 k-points): 6.8 min on 16 vCPUs (AMD EPYC).", "Together these used 7.2 vCPU-hours."]}}